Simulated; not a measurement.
{"formula": "B0.923Al0.077As", "space_group": "F-43m", "property": "random alloy", "of": {"alloy": "B1-xAlxAs", "x": 0.077}, "method": {"name": "r²SCAN on a special quasirandom cell of 130 atoms, at 0 K and without the entropy of mixing; the gap is HSE06's without spin–orbit coupling, self-consistent on one k-point, plus what a dense mesh adds in the end members, and with degenerate band edges averaged", "program": "The DFT code, and icet 4.0 for the arrangement", "known_error": "In our tests on 14 alloys of tetrahedral semiconductors, the gap (with spin–orbit coupling, where that was calculated) was on average 0.2 eV narrower than the measured one (mostly at low temperature)."}, "notes": ["The gap with spin–orbit coupling is HSE06's, less the 0.07 eV that the coupling takes from the end members' gaps in r²SCAN, in proportion.", "In our tests two codes' mixing energies differed by up to 1.3 meV per atom, which here would be 0.04 eV in the interaction parameter.", "The distances are means over each shared site's 4 nearest atoms.", "Coordinates of k are in the reciprocal axes of the conventional cell."], "caution": "Some of these results are doubtful; see the notes after them.", "values": {"band_gap_eV": 1.77, "band_gap_with_spin_orbit_eV": 1.7, "gap_type": null, "bowing_at_this_x_eV": null, "end_members_gaps_in_this_structure_eV": {"BAs": 1.83, "AlAs": 2.09}, "mixing_energy_meV_per_atom": 66.0, "interaction_parameter_eV_per_shared_site": 1.859, "formation_energy_eV_per_atom": -0.078, "density_g_per_cm3": 5.04, "volume_Å3_per_atom": 14.33, "volume_above_vegards_law_percent": 0.3, "mean_nearest_neighbour_distances_Å": {"B–As": 2.09, "Al–As": 2.33}}, "structure": {"cell": {"a": 4.858}, "sites": [[{"B": 0.923, "Al": 0.077}, "4a", 0, 0, 0], ["As", "4c", 0.25, 0.25, 0.25]], "relaxed_in": "r²SCAN", "starting_structure": "one between the relaxed BAs and AlAs, both begun in the structure of BAs, which is a measured one from the Crystallography Open Database"}, "ground_state": {"method": "r²SCAN", "program": "dft", "energy_above_hull_meV_per_atom": 83}, "notes_on_the_results": {"notes": ["The conduction bottom has only 36% of its weight near k = (0.78, 0, 0), unlike an end member's, so the gap counts as neither direct nor indirect. It may be narrower in a larger cell.", "The bowing has no value, since a band edge is unlike the end members'. Taken as they stand, the gaps would give 1.42 eV.", "That figure is of the gap from Γ to near k = (0.78, 0, 0), which is 1.83 eV in BAs and 2.37 in AlAs.", "Among measured and predicted phases the hull is of B6As (R-3m), As and AlAs (F-43m), and lies 17 meV per atom below the end members in this structure, from which the mixing energy is taken.", "The structure is the supercell's average, in BAs's symmetry, and the atoms lie up to 0.33 Å from its sites. A learned potential took the relaxation's first steps, and DFT finished it.", "The formation energy is relative to α-rhombohedral B, fcc Al and black As (not its usual form)."]}, "run_times": {"this_property": ["r²SCAN single point, 2 runs (2 atoms): 2 s (7×7×7 k-mesh, spin-polarised) and 3 s (11×11×11 k-mesh) on 4 vCPUs (AMD EPYC).", "r²SCAN relaxation (2 atoms, 7×7×7 k-mesh, 4 steps): 3 s on 4 vCPUs (Intel Xeon 6975P-C).", "r²SCAN single point with band energies, 2 runs (2 atoms, 7×7×7 k-mesh): 2 s (bands at 8 k-points) and 5 s (bands at 73 k-points) on 4 vCPUs (AMD EPYC).", "The learned potential PET-MAD, first guess at the structure, which DFT may not use (2 atoms): 17 s on 4 vCPUs (AMD EPYC).", "r²SCAN single point, 4 runs (2 atoms): from 5 s (6×6×6 k-mesh, spin-polarised) to 13 s (520 k-points) on 4 vCPUs (Intel Xeon), summing to 33 s.", "r²SCAN relaxation (2 atoms, 6×6×6 k-mesh, 3 steps): 6 s on 4 vCPUs (Intel Xeon).", "r²SCAN relaxation (130 atoms, 2×2×2 k-mesh, 4 steps): 83 s on 16 vCPUs (AMD EPYC).", "r²SCAN single point with band energies, 6 runs (2 atoms): from 3 s (6×6×6 k-mesh, bands at 11 k-points) to 7 s (65 k-points, bands at 4 k-points) on 4 vCPUs (Intel Xeon), summing to 31 s.", "r²SCAN single point with band energies (130 atoms, 1 k-point, bands at 19 k-points): 86 s on 16 vCPUs (AMD EPYC).", "The learned potential PET-MAD, relaxations of the shaken end members, with the choice of their supercell (130 atoms): 88 s on 4 vCPUs (AMD EPYC).", "HSE06 single point with band energies, 4 runs (2 atoms, bands at 4 k-points): from 5 s (6×6×6 k-mesh) to 11 s (65 k-points) on 16 vCPUs (Intel Xeon), summing to 32 s.", "icet and the learned potential PET-MAD, search for a special quasirandom structure, and its relaxation to start DFT from (130 atoms): 39 s on 4 vCPUs (Intel Xeon).", "r²SCAN+SOC single point with band energies, 2 runs (2 atoms, 65 k-points, bands at 4 k-points): 8 to 10 s each on 4 vCPUs (Intel Xeon).", "HSE06 single point with unfolded bands (130 atoms, 1 k-point, bands at 4 k-points): 28 min on 32 vCPUs (Intel Xeon).", "Together these used 16 vCPU-hours.", "Its runs, timed or not, include those on its pure end members."]}}